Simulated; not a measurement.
{"formula": "C7H11NNiO8", "space_group": "P-1", "property": "orbital make-up of the electronic states", "method": {"name": "r²SCAN+U+rVV10 (U = 2.4 eV on Ni), with Löwdin's projections of the states", "program": "our DFT code", "known_error": "In our tests on eleven compounds of Cr to Ni, VASP's U, which acts on other orbitals than our DFT code's, gave the d states 1 to 9 points more of the valence edge, in one made the lowest empty state another band's, and moved the d states' centre up by up to 0.4 eV and the anion's p down by up to 0.6 in the five where those were compared, while another choice of orbitals often changes a share by 10 to 60% of itself."}, "notes": ["Our DFT code projects the states on free atoms' orbitals, made orthogonal by Löwdin's method, and our own script averages over energy, so counts and shares are approximate.", "A shell's centre is the mean energy of the middle 80% of its filled states, over all its element's atoms, and its marks are the means around their 10% and 90% points. Its count includes its share of the bonds, so a formally empty shell has one too.", "Energies are from the valence-band top, and states are counted down to −12 eV. A shell may have gaps between its marks, so its centre is a mean and needn't be a level. Weight in a distant band can pull a mark far out, and the centre too.", "The U lowers the filled states of the shell that it acts on and raises the empty ones, so these figures depend on its size.", "The shares of the highest filled and the lowest empty state are means over any states that are degenerate with them. Those within 0.3 eV can differ, since a flatter band nearby can outweigh that state.", "The rest of the states lies in shells that aren't named, such as most elements' outer s, or in no orbital, as between the atoms. Most metals' empty p shells aren't projected on, so their neighbours' counts and shares take in part of that weight.", "The remaining notes are on the crystal's structure and ground state.", "In our tests on oxides of divalent Mn or Ni, the gap in r²SCAN with a U was mostly too narrow, by up to 1.8 eV.", "r²SCAN+U+rVV10 can choose the wrong magnetic order, or give one to a crystal that really has none."], "caution": "Some of these results are doubtful; see the notes after them.", "values": {"filled_shells": {"N 2p": {"electrons_per_atom": 3.6, "centre_eV": -4.72, "lower_mark_eV": -9.7, "upper_mark_eV": -1.6}, "H 1s": {"electrons_per_atom": 0.5, "centre_eV": -6.73, "lower_mark_eV": -9.3, "upper_mark_eV": -3.6}, "Ni 3d": {"electrons_per_atom": 8.2, "centre_eV": -2.18, "lower_mark_eV": -5.0, "upper_mark_eV": -0.7}, "C 2p": {"electrons_per_atom": 2.5, "centre_eV": -5.44, "lower_mark_eV": -10.5, "upper_mark_eV": -1.5}, "O 2p": {"electrons_per_atom": 4.9, "centre_eV": -3.72, "lower_mark_eV": -7.7, "upper_mark_eV": -1.0}}, "shares_within_0.3_eV_of_the_valence_band_top_percent": {"O 2p": 45, "Ni 3d": 25, "N 2p": 15, "C 2p": 7, "H 1s": 1, "the rest": 7}, "shares_within_0.3_eV_of_the_conduction_band_bottom_percent": {"C 2p": 59, "N 2p": 21, "O 2p": 16, "H 1s": 1, "the rest": 3}, "shares_of_the_highest_filled_state_percent": {"O 2p": 31, "Ni 3d": 27, "N 2p": 25, "C 2p": 7, "H 1s": 2, "the rest": 9}, "shares_of_the_lowest_empty_state_percent": {"C 2p": 57, "N 2p": 23, "O 2p": 17, "the rest": 3}, "other_spins_edge_below_the_valence_band_top_eV": 0.64, "other_spins_edge_above_the_conduction_band_bottom_eV": 0.03, "top_and_bottom_have_opposite_spins": false}, "structure": {"cell": {"a": 5.2, "b": 7.951, "c": 12.726, "alpha": 100.19, "beta": 94.93, "gamma": 104.5}, "sites": [["N", "2i", 0.0109, 0.2454, 0.0863], ["H", "2i", 0.1054, 0.1433, 0.4376], ["H", "2i", 0.1847, 0.1348, 0.8365], ["H", "2i", 0.1829, 0.0392, 0.6447], ["H", "2i", 0.2549, 0.4094, 0.8796], ["H", "2i", 0.3229, 0.6004, 0.6242], ["H", "2i", 0.2993, 0.7001, 1.0011], ["H", "2i", 0.3285, 0.2941, 0.5107], ["H", "2i", 0.3145, 0.8854, 0.6636], ["H", "2i", 0.207, 0.5602, 0.5039], ["H", "2i", 0.393, 0.4993, 0.3136], ["H", "2i", 0.4102, 0.0597, 0.8887], ["Ni", "1a", 0, 0, 0], ["Ni", "1f", 0.5, 0, 0.5], ["C", "2i", 0.0736, 0.5671, 0.2271], ["C", "2i", 0.1053, 0.7403, 0.3051], ["C", "2i", 0.1218, 0.4893, 0.8627], ["C", "2i", 0.1468, 0.6509, 0.9311], ["C", "2i", 0.2016, 0.2994, 0.1725], ["C", "2i", 0.2389, 0.4588, 0.2445], ["C", "2i", 0.3753, 0.177, 0.1848], ["O", "2i", 0.0481, 0.1677, 0.7179], ["O", "2i", 0.2391, 0.5031, 0.563], ["O", "2i", 0.2714, 0.1211, 0.9053], ["O", "2i", 0.2395, 0.9368, 0.6066], ["O", "2i", 0.2989, 0.1797, 0.4615], ["O", "2i", 0.2812, 0.7774, 0.3857], ["O", "2i", 0.3174, 0.0311, 0.1161], ["O", "2i", 0.4315, 0.7738, 0.7418]], "relaxed_in": "r²SCAN+U+rVV10 (U = 2.4 eV on Ni)", "starting_structure": "a measured one from the Crystallography Open Database"}, "ground_state": {"method": "r²SCAN+U+rVV10", "program": "our DFT code", "energy_above_hull_meV_per_atom": 109, "magnetic_order": "ferromagnetic", "kind_of_order_is_decided_in_this_method": false}, "notes_on_the_results": {"notes": ["What a shell has below the lowest energy that is counted, as in the 2s bands of N, O and F, is left out, so its count can be short. That limit may run through a band here, so the marks and centres of C 2p may depend on it.", "The remaining notes are on the crystal's structure and ground state.", "Its volume ends 7% smaller than in the measured structure from which it began. The calculation leaves out thermal and zero-point expansion.", "The magnetic order is undecided, since the lowest states are too close to rank with confidence."]}, "run_times": {"this_property": ["Our DFT code, r²SCAN+U+rVV10 single point with density of states (56 atoms, 60 k-points, 440-point k-mesh for the density of states, spin-polarised): 3.9 min on 16 vCPUs (AMD EPYC)."]}}